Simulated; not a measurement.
{"formula": "Fe2Al", "space_group": "Pnma", "property": "Bader charges", "method": {"name": "r²SCAN, with Bader's analysis of the density", "program": "our DFT code", "known_error": "In our tests on over 100 crystals, our DFT code's and VASP's mean charges of an element differed by 0.01 e in the median, and by about 0.3 e at most, in perchlorates, where our DFT code's match a calculation with all the electrons."}, "notes": ["Sites are numbered by element in the order of the structure's list, and are given only where an element's atoms differ by 0.05 e or more.", "A Bader charge is not an oxidation state: in a salt it's usually smaller, and in an alloy it also counts how the atoms share the space.", "Our own script averages the atoms' charges, and gives any maximum of the density on a bond between two like atoms of a non-metal or metalloid to those atoms.", "Electrons between the atoms, as in an electride, count as an atom's unless the density has a maximum there.", "The remaining notes are on the crystal's structure and ground state.", "r²SCAN puts the magnetic metals Cr, Fe and Co too low in energy beside many of their compounds, so one that has been made can seem unstable, most of all where that element is among its competing phases.", "r²SCAN can give a metal moments that are too large, or that the real one lacks, and can choose the wrong order."], "values": {"mean_charges_e": {"Fe": -0.68, "Al": 1.37}, "charges_of_unlike_sites_e": {"Fe1": -0.29, "Fe2": -1.08}, "mean_basin_volumes_Å3": {"Fe": 14.7, "Al": 7.9}}, "structure": {"cell": {"a": 5.07, "b": 3.962, "c": 7.414}, "sites": [["Fe", "4c", 0.0516, 0.25, 0.2345], ["Fe", "4c", 0.1643, 0.25, 0.9026], ["Al", "4c", 0.1697, 0.25, 0.5732]], "relaxed_in": "r²SCAN", "starting_structure": "a calculated one from the Alexandria database"}, "ground_state": {"method": "r²SCAN", "program": "our DFT code", "energy_above_hull_meV_per_atom": 36, "magnetic_order": "ferromagnetic"}, "notes_on_the_results": {"notes": ["The remaining notes are on the crystal's structure and ground state.", "The crystal lies 36 meV per atom above another structure of this formula, one from Alexandria in space group P-3m1."]}, "run_times": {"this_property": ["Our DFT code, r²SCAN single point with Bader charges (12 atoms, 630 k-points, spin-polarised): 59 s on 16 vCPUs (AMD EPYC)."]}}